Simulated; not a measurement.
{"formula": "CaIn2F8", "space_group": "C2/m", "property": "point defect", "of": {"defect": "Nd on Ca's site"}, "method": {"name": "HSE06 supercell at one k-point, with the atoms held where r²SCAN left them after a search in PBEsol, and corrected for its size, with the 4f electrons of Nd held in the core, as many as Nd³⁺ has", "program": "VASP 6.6.1, with our DFT code for the band gap and the permittivities, and pydefect 0.10.1 for the correction", "known_error": "This sort of defect wasn't checked systematically, but donors' levels deeper than 0.1 eV were 0.3 eV from measured ones on average, and anion vacancies' 0.5 eV; any level at which the 4f shell of Nd gains or loses an electron is missing, and so is any charge that needs one."}, "notes": ["Charges from +1 to −1 were calculated, in a supercell of 88 atoms whose images lie 11.5 Å apart. There, at one mean-value k-point, away from Γ, VASP relaxed eleven defect structures with PBEsol, and then, with r²SCAN, the best at each charge that the defect held. A relaxation stops, often at its first step in the second functional, once it is predicted to gain under 4 meV more in the first or 8 meV in the second, and that gain is counted. One that runs out of steps may have up to 50 meV left. The size correction (after Kumagai and Oba) uses a static permittivity of 5.0 to 10.6 by axis.", "This Nd has its usual valence at a charge of +1, so at −1 the last electrons may be trapped on the host's atoms beside it. Only the nearest neighbours are listed, so longer bonds may be left out.", "The remaining notes are on the crystal's structure and ground state.", "The gap of a halide in r²SCAN is typically 25 to 35% too narrow, by our tests."], "caution": "Some of these results are doubtful; see the notes after them.", "structure": {"cell": {"a": 8.886, "b": 6.689, "c": 5.512, "beta": 103.21}, "sites": [["Ca", "2a", 0, 0, 0], ["In", "4i", 0.3192, 0, 0.5561], ["F", "4i", 0.1883, 0, 0.811], ["F", "4i", 0.438, 0, 0.2683], ["F", "8j", 0.1433, 0.1921, 0.3206]], "relaxed_in": "r²SCAN", "starting_structure": "a calculated one from the Alexandria database"}, "values": {"host_band_gap_eV": 6.9, "stable_charges": null, "transition_levels": [{"charges": "+1/-1", "above_valence_band_eV": null, "below_conduction_band_eV": null}]}, "ground_state": {"method": "r²SCAN", "program": "our DFT code", "energy_above_hull_meV_per_atom": 33, "magnetic_order": "none"}, "notes_on_the_results": {"notes": ["VASP then ran HSE06 on three of the defect's structures and on the perfect cell, with the atoms held. Those are the states that were stable in r²SCAN or might become so, and the hybrid hasn't tested any other charge. The valence-band top is the perfect cell's highest level, moved by r²SCAN's step from its k-point to the true top, and the gap of 6.9 eV is HSE06's by our DFT code.", "As the Fermi level rises through the gap, the defect's charge seems to go from +1 to −1. (+1/−1) isn't settled: at a charge of 0, the study in r²SCAN, with self-interaction taken out, traps its electron, and the hybrid binds it less than that study does, and by under 0.6 eV if at all, on a structure from that study. Whatever that state's energy, the charges +1 and −1 cross 5.96 eV above the valence-band top and 0.94 eV below the conduction-band bottom, so the donor level is at least that deep. The charge of −1 may not be stable at all, since the state at a charge of 0 may lie lower.", "Counting from the valence-band top, the study from r²SCAN's energies, in the same gap, has (+1/0) at 5.77 eV; (0/−1) unsettled at 6.02 eV. That study's energy at a charge of 0 isn't plain r²SCAN's, whose self-interaction tends to spread a carrier. The trapped electron's energy is taken from its orbital, as calculated in the same structure without that carrier.", "At a charge of +1, it has 6 F at 2.20 to 2.34 Å, where Ca had 6 F at 2.16 to 2.32 Å. At a charge of −1, it has 7 F at 2.21 to 2.53 Å, where Ca had 6 F at 2.16 to 2.32 Å, and lies 0.3 Å off the site, and 2 F atoms have moved 1.3 to 1.4 Å off their sites.", "With self-interaction taken out, the study in r²SCAN traps an electron 1.13 eV from the conduction-band bottom, at a charge of 0. Methods can differ by half an eV or more on such a carrier, even on one structure.", "The 4f electrons of Nd are held in the core, so any band edge, level or trapping that they would bring is left out. At a charge of −1 the extra electrons spread widely from each of the search's usual starting structures that settled in PBEsol, whose conduction band lies too low. So four distorted starting structures were relaxed again at a k-point where that band lies 0.32 eV higher. The lowest structure that kept those electrons localised was relaxed in r²SCAN at the usual k-point, and kept them there too.", "These further numbers aren't settled. A state at a charge of 0 isn't counted, since a carrier is bound less than in r²SCAN with its self-interaction taken out. If it is counted, then by HSE06's own states, at +1, 0 and −1, the metastable (+1/0) lies 0.04 eV below the conduction-band bottom.", "HSE06 often makes so wide a gap too narrow, by a few tenths of an eV or, in the widest, by over 2 eV, so levels may lie further from one edge or both than is given, and one just inside the true gap may be missed."]}, "run_times": {"this_property": ["Our DFT code, r²SCAN single point (11 atoms, 60 k-points): 13 s on 4 vCPUs (Intel Xeon).", "Our DFT code, HSE06 single point (11 atoms, 36 k-points): 15 s on 16 vCPUs (AMD EPYC).", "Our DFT code, r²SCAN single point with band energies (11 atoms, 147 k-points, bands at 4 k-points): 11 s on 4 vCPUs (Intel Xeon).", "Our DFT code, r²SCAN DFPT Γ-point phonons, permittivity and Born charges with their ground state (11 atoms, 60 k-points, further k-points of its own for the field's response): 20 s on 16 vCPUs (AMD EPYC).", "pydefect, finite-size charge corrections, 20 runs: 2 to 3 s each on 4 vCPUs, summing to 54 s.", "Its runs, timed or not, include those on the perfect crystal, and the semilocal search for the defect's structures."]}}